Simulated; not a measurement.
{"subject": "Segregation of Ti to the coincidence interface of Ru(0001) with N-terminated WC-type TaN(0001)", "series": ["Guests at the coincidence interface of Ru(0001) with N-terminated WC-type TaN(0001), in which the guest changes", "Ti at the interfaces of Ru (hcp), in which the other material or the faces that meet changes"], "method": "Plane-wave PAW r²SCAN, at a cutoff of 510 eV, with no spin–orbit coupling, zero-point energy or entropy. The periodic cell has 187 sites and one guest for every 1.01 nm² of the interface, 10.8 Å from its images. Its size is fixed, and its second interface, whose atoms are held, is 12.3 Å away across the Ru. The learned potential PET-MAD proposed forms at the interface from 27 starts. r²SCAN relaxed 7 of those forms, mostly the likeliest to be lowest. The perfect crystal, in a cell of 96 sites, was searched likewise. The starts had the guest both on sites and in holes, and an atom that it replaces goes to the perfect crystal. A guest beside a vacancy wasn't tried, and a large one may lie lower there. Nor was it tried on the sites of the TaN or inside that, where it may lie lower. Relaxations ran to 0.015 eV/Å, looser than the program's default, on 4 k-points with a Gaussian smearing of 0.25 eV. Each energy is a single point on 25 k-points, at a smearing of 0.15 eV, with a search for lower electronic states, extrapolated to no smearing. In those the program solves a few k-points and interpolates to the rest, which isn't its default, and the search's trials take a coarser mesh. The other cells' meshes are about as dense. The other methods are such single points on r²SCAN's lowest structures, scaled to their own volume of Ru: PBEsol (480 eV, lengths × 0.9954) and RPBE (480 eV, lengths × 1.0116). Neighbours are an element's atoms up to 1.25 times as far as its nearest. A segregation energy is a form's energy less that of the guest's lowest form in the perfect crystal, so a negative one means that the interface binds it. Whether the guest would dissolve or precipitate isn't tested.", "known_errors": "In our tests on 6 cases at interfaces, twice the area moved the lowest segregation energy by 0.04 eV on average (8% of the mean size, and at most 0.11 eV), and the change in the work of separation by 0.07 eV on average (8% of the mean size, and at most 0.18 eV). Harder searches on other potentials found a form over 0.05 eV lower, in the bulk or at the interface, in none of 20 random cases, and on the faces in 4 of 20. None of those tests had a compound wire or SiO2. ", "lab_check": "Too few measurements could be compared to pass or fail our segregation energies at interfaces. Against the only one, a loosely measured enthalpy at Al's interface with Al₂O₃, r²SCAN bound the guest too weakly, by 57% of the measured size.", "clean_interface": {"method": "r²SCAN", "surface_cells_of_wire_and_partner": [16, 13], "angle_between_their_shortest_lattice_vectors_deg": 13.9, "wire_strain_percent": 0, "partner_principal_strains_percent": [2.2, 2.2], "wire_thickness_A": 12.3, "partner_thickness_A": 10.0, "wire_atoms_in_a_full_layer": 16, "wire_atoms_added_at_the_interface": 0, "wires_outer_layers": [{"atoms": 16, "spacing_from_the_partners_first_layer_A": 1.81}], "pairs_across_the_interface": {"Ru-N": {"shortest_A": 1.97, "within_2.6_A": {"pairs_per_nm2": 18.7, "mean_A": 2.11}}, "Ru-Ta": {"shortest_A": 2.98, "within_3.79_A": {"pairs_per_nm2": 35.5, "mean_A": 3.43}}}, "work_of_separation_J_m2": 3.05, "work_of_parting_one_layer_within_the_wire_J_m2": 5.81, "found_by": "learned potentials' searches over translations and the number of the wire's atoms, with the lowest forms relaxed in r²SCAN. The orientation and termination were chosen, and the interface was kept sharp."}, "in_the_perfect_crystal": [{"form": "in place of Ru", "r²SCAN": {"site_without_the_guest": {"neighbours": "12 Ru at a mean 2.67 Å", "Voronoi_volume_A3": 13.5}, "guest_to_neighbours_A": {"Ru": [2.66, 2.66, 2.66, 2.66, 2.66, 2.66, 2.72, 2.73, 2.73, 2.73, 2.73, 2.73]}, "guest_Voronoi_volume_A3": 13.8, "largest_move_of_the_host_A": 0.02, "guest_Bader_charge_e": 1.46}}], "at_the_interface": [{"form": "in place of Ru, 0.4 Å from the plane", "such_places_per_nm2": 2.96, "r²SCAN": {"site_without_the_guest": {"neighbours": "1 N at a mean 2.17 Å and 9 Ru at a mean 2.65 Å", "Voronoi_volume_A3": 12.7}, "guest_off_that_site_A": 0.62, "guest_to_neighbours_A": {"N": [2.02, 2.15, 2.16], "Ru": [2.64, 2.69, 2.73, 2.85, 2.87, 2.89, 2.94, 3.02, 3.02]}, "guest_Voronoi_volume_A3": 12.4, "largest_move_of_the_host_A": 0.22, "guest_Bader_charge_e": 1.66, "segregation_energy_eV": -2.27}}, {"form": "in place of Ru, 0.9 Å from the plane", "such_places_per_nm2": 2.96, "r²SCAN": {"site_without_the_guest": {"neighbours": "1 N at a mean 2.12 Å and 9 Ru at a mean 2.69 Å", "Voronoi_volume_A3": 12.8}, "guest_to_neighbours_A": {"N": [2.08, 2.27, 2.32], "Ru": [2.61, 2.74, 2.75, 2.79, 2.79, 2.79, 2.83, 2.83, 2.87], "Ta": [2.79]}, "guest_Voronoi_volume_A3": 12.5, "largest_move_of_the_host_A": 0.18, "guest_Bader_charge_e": 1.61, "segregation_energy_eV": -1.91}}, {"form": "in place of Ru, 0.8 Å from the plane (the tightest site)", "such_places_per_nm2": 2.96, "r²SCAN": {"site_without_the_guest": {"neighbours": "2 N at a mean 2.23 Å, 9 Ru at a mean 2.69 Å and 3 Ta at a mean 3.49 Å", "Voronoi_volume_A3": 12.6}, "guest_to_neighbours_A": {"N": [2.06, 2.08], "Ru": [2.66, 2.67, 2.71, 2.77, 2.78, 2.81, 2.83, 2.86, 2.86]}, "guest_Voronoi_volume_A3": 12.6, "largest_move_of_the_host_A": 0.12, "guest_Bader_charge_e": 1.61, "segregation_energy_eV": -1.78}}, {"form": "in place of Ru, 0.9 Å from the plane", "such_places_per_nm2": 2.96, "r²SCAN": {"site_without_the_guest": {"neighbours": "1 N at a mean 2.00 Å and 9 Ru at a mean 2.66 Å", "Voronoi_volume_A3": 12.8}, "guest_off_that_site_A": 0.35, "guest_to_neighbours_A": {"N": [1.92]}, "guest_Voronoi_volume_A3": 12.9, "largest_move_of_the_host_A": 0.21, "guest_Bader_charge_e": 1.59, "segregation_energy_eV": -1.14}}, {"form": "in place of Ru, 0.9 Å from the plane", "such_places_per_nm2": 2.96, "r²SCAN": {"site_without_the_guest": {"neighbours": "1 N at a mean 1.99 Å and 9 Ru at a mean 2.66 Å", "Voronoi_volume_A3": 12.8}, "guest_to_neighbours_A": {"N": [1.93], "Ru": [2.61, 2.7, 2.7, 2.71, 2.73, 2.73, 2.74, 2.81, 2.85]}, "guest_Voronoi_volume_A3": 12.9, "largest_move_of_the_host_A": 0.16, "guest_Bader_charge_e": 1.57, "segregation_energy_eV": -1.13}}, {"form": "in place of Ru, 1.0 Å from the plane", "such_places_per_nm2": 0.99, "r²SCAN": {"site_without_the_guest": {"neighbours": "1 N at a mean 1.97 Å and 9 Ru at a mean 2.65 Å", "Voronoi_volume_A3": 12.6}, "guest_to_neighbours_A": {"N": [1.9]}, "guest_Voronoi_volume_A3": 13.0, "largest_move_of_the_host_A": 0.04, "guest_Bader_charge_e": 1.56, "segregation_energy_eV": -0.85}}, {"form": "in place of Ru, 3.0 Å from the plane (the roomiest site)", "such_places_per_nm2": 2.96, "r²SCAN": {"site_without_the_guest": {"neighbours": "12 Ru at a mean 2.67 Å", "Voronoi_volume_A3": 13.5}, "guest_to_neighbours_A": {"Ru": [2.54, 2.64, 2.69, 2.69, 2.7, 2.7, 2.71, 2.72, 2.72, 2.72, 2.73, 2.74]}, "guest_Voronoi_volume_A3": 13.8, "largest_move_of_the_host_A": 0.08, "guest_Bader_charge_e": 1.46, "segregation_energy_eV": -0.38}}], "lowest_form": {"segregation_energy_eV": {"r²SCAN": -2.27, "PBEsol": -2.29, "RPBE": -2.09}, "agreement": "The methods agree on the sign. In r²SCAN, PBEsol and RPBE the interface binds the guest. They span 0.20 eV, or 9% of the largest."}, "cohesion": {"method": "The cell is parted between its two materials by 13 Å of vacuum, with a dipole correction, and relaxed. The change in the work of separation is the guest's energy on the faces less that in its lowest form at the interface (Rice and Wang's measure), so a positive one strengthens it and a negative one embrittles it. This is ideal brittle parting, with no plasticity, and it matters only as far as the guest gathers there. r²SCAN relaxed 4 of the potential's forms on the faces. The two materials stay joined at the cell's second interface.", "lab_check": "This sort missed its lab check, of the sign of a guest's effect on adhesion. With the guest in the lowest form that counted on either face, r²SCAN (in some cases r²SCAN+rVV10) had the right sign in 12 of 13 cases where it lowers a measured adhesion, and in 6 of 11 where it raises one (3 of 11 before we found values on oxides' faces unsound, and stopped counting them). With the guest kept on the wire's face those were 9 of 13 and 9 of 11. Most of the measurements are loose, and a bare face can be far more reactive than a real one.", "doubts": ["Some of these results are doubtful; see the notes after them."], "with_the_guest_on_the_face_of_the_wire": {"form": "in place of Ru, 2.0 Å beneath the outermost plane of the face of Ru", "r²SCAN": {"site_without_the_guest": {"neighbours": "12 Ru at a mean 2.65 Å", "Voronoi_volume_A3": 13.2}, "guest_to_neighbours_A": {"Ru": [2.54, 2.54, 2.54, 2.71, 2.71, 2.72, 2.72, 2.72, 2.72, 2.72, 2.72, 2.72]}, "guest_Voronoi_volume_A3": 13.5, "largest_move_of_the_host_A": 0.03, "guest_Bader_charge_e": 1.47, "change_in_work_function_eV": -0.07, "segregation_energy_eV": -0.54}, "change_in_work_of_separation_eV_per_guest": {"r²SCAN": 1.72, "PBEsol": 1.8, "RPBE": 1.61}, "at_this_coverage": {"r²SCAN": {"J_m2": 0.27, "percent_of_the_clean_work": 8.9}}, "agreement": "The methods agree on the sign. In r²SCAN, PBEsol and RPBE it raises the work of this parting, which isn't the easiest. They span 0.19 eV, or 11% of the largest."}, "with_the_guest_on_the_face_of_the_other_material": {"form": "added, 1.1 Å beyond the outermost plane of the face of TaN", "r²SCAN": {"guest_to_neighbours_A": {"N": [1.87, 1.87, 1.87]}, "largest_move_of_the_host_A": 0.19, "guest_Bader_charge_e": 1.83, "change_in_work_function_eV": -1.73, "segregation_energy_eV": -2.91}, "change_in_work_of_separation_eV_per_guest": {"r²SCAN": -0.64, "PBEsol": -0.64, "RPBE": -0.39}, "at_this_coverage": {"r²SCAN": {"J_m2": -0.1, "percent_of_the_clean_work": -3.3}}, "agreement": "The methods agree on the sign. In r²SCAN, PBEsol and RPBE it lowers the work of separation of the interface. They span 0.25 eV, or 39% of the largest."}, "notes_on_the_results": {"doubts": ["So its faces are metastable, and the value of a guest that disturbs them is unsure by up to about 0.5 eV."]}}, "structure": {"about": "The lowest form at the interface, relaxed in r²SCAN, in Å, from the guest outwards. The interface is normal to z.", "cell": [[10.817, 0.0, 0.0], [-5.409, 9.368, 0.0], [-5.409, 3.123, 22.328]], "atoms": "Ti 0.00 0.00 0.00; N -1.52 0.43 1.25; N 1.33 1.18 1.21; N 0.56 -1.66 1.27; Ru 1.15 -2.30 -0.60; Ru 2.64 0.05 -0.52; Ru 1.31 2.33 -0.58; Ru -2.81 0.13 -0.46; Ru -1.55 -2.36 -0.54; Ru -1.43 2.46 -0.53; Ru 1.21 -0.71 -2.58; Ta -1.09 -1.22 2.52; Ta -0.27 1.68 2.50; Ru -1.47 -0.71 -2.54; Ru -0.13 1.59 -2.57; Ta 1.83 -0.49 2.48; N -2.31 -2.41 1.32; N -0.70 3.36 1.26; N 3.48 -0.98 1.22; Ru 2.58 1.61 -2.61; Ru -0.14 -3.06 -2.64; Ta -3.16 0.92 2.50; Ru -2.82 1.61 -2.59; N -1.49 0.45 3.98; Ta 1.01 -3.35 2.48; Ta 2.61 2.38 2.48; N 0.60 -1.70 3.96; N 1.41 1.18 3.96; Ru 3.88 -2.27 -0.47; N -4.41 -0.26 1.24; Ru -0.15 -4.62 -0.59; N -3.63 2.60 1.36; Ru -0.15 0.06 -4.67; Ru 4.00 2.34 -0.58; Ru 3.94 -0.73 -2.58; Ru 2.59 -3.07 -2.61; Ru -4.10 2.45 -0.56; N 2.26 4.10 1.34; N 2.65 -3.90 1.33; Ru 1.21 3.98 -2.60; Ru -2.84 -3.06 -2.61; Ru -1.47 3.97 -2.58; Ru -4.18 -0.73 -2.58; Ta -4.01 -1.94 2.46; Ta -2.34 3.80 2.49; Ta -1.91 -4.09 2.48; N -2.33 -2.43 3.97; Ta 0.56 4.54 2.47; N -0.67 3.34 3.96; Ru 2.56 -4.56 -0.55; Ta 3.91 -2.66 2.46; Ta 4.73 0.21 2.46; N 3.51 -0.98 3.94; Ru 2.57 0.06 -4.73; Ru 1.21 -2.28 -4.73; Ru 5.37 0.09 -0.51; Ru 1.20 2.41 -4.71; Ru -1.51 -2.28 -4.73; Ru -1.50 2.41 -4.71; Ru -2.85 0.06 -4.71; Ta -1.06 -1.23 5.38; Ta -0.23 1.65 5.38; Ta 1.85 -0.50 5.36; N -4.40 -0.27 3.94; N -3.57 2.60 3.97; N 2.24 4.06 3.96; N 2.67 -3.86 3.96; Ta -3.14 0.93 5.37; Ru -5.53 1.61 -2.63; Ru -4.19 3.96 -2.64; Ta 1.02 -3.39 5.36; Ta 2.67 2.38 5.37; N 5.56 -3.16 1.17; Ru 3.91 -2.28 -4.73; Ta -5.26 3.10 2.48; Ru 3.92 2.41 -4.74; Ru 5.27 -3.06 -2.57; Ru -0.15 -4.62 -4.75; Ru -4.20 2.41 -4.73; Ta -3.98 -1.95 5.36; N -6.54 1.94 1.35; N -1.46 0.45 6.79; Ta -2.32 3.81 5.37; N 0.62 -1.70 6.76; Ru 1.18 -0.70 -6.87; N 1.44 1.18 6.79; Ru -0.17 1.63 -6.85; Ta 0.59 4.54 5.36; Ru -1.52 -0.71 -6.86; Ru 6.66 -2.33 -0.49; Ru 5.27 0.06 -4.72; Ru 5.30 -4.67 -0.44; Ru 2.55 -4.62 -4.73; Ta 3.93 -2.67 5.36; Ru 2.53 1.63 -6.86; N 5.58 -3.15 3.93; N -5.65 4.79 1.38; Ru -0.18 -3.05 -6.89; N -2.31 -2.43 6.76; N -0.65 3.32 6.79; Ru -2.86 1.63 -6.86; N 3.53 -0.98 6.78; N -6.49 1.90 3.96; Ru 3.89 -0.71 -6.87; Ru 2.53 -3.04 -6.89; N -3.55 2.59 6.76; N -4.38 -0.28 6.78; Ta -6.06 0.21 5.36; Ta -5.23 3.09 5.36; Ru -6.89 3.96 -2.64; N -5.64 4.78 3.97; Ta -1.01 -1.23 8.26; Ru 5.26 -4.61 -4.72; Ru 6.61 -2.28 -4.73; Ta -0.21 1.64 8.29; Ta 1.88 -0.50 8.25; Ru 5.25 1.63 -6.89; Ru 1.18 -5.39 -6.91; Ta -3.11 0.90 8.25; Ru -0.20 0.08 -8.97; Ta 1.06 -3.41 8.24; Ta 2.68 2.38 8.26; N -2.71 5.50 6.76; Ru 5.23 -3.05 -6.87; Ru 7.99 -4.72 -0.55; Ru 2.52 0.08 -8.99; N 5.59 -3.15 6.78; Ta -3.96 -1.96 8.25; Ru 1.16 2.41 -8.98; Ta -2.29 3.78 8.26; Ru 1.16 -2.26 -9.02; Ru -1.54 2.43 -8.97; Ta 0.60 4.53 8.25; Ru -1.56 -2.28 -9.02; Ru -2.90 0.07 -8.99; Ta 3.95 -2.67 8.25; N -6.47 1.89 6.76; Ru 6.59 -0.72 -6.87; Ru 3.89 -5.40 -6.87; N 0.67 -1.76 9.38; N -1.49 0.39 9.50; N 1.51 1.16 9.50; N -2.27 -2.45 9.39; N -5.63 4.77 6.74; Ru 3.86 -2.25 -9.02; N -0.65 3.37 9.50; Ru 3.89 2.41 -9.01; Ru -0.19 -4.60 -9.04; N 3.54 -0.98 9.49; Ta -5.21 3.07 8.24; Ta -6.02 0.20 8.25; Ru -4.24 2.42 -9.02; Ru 7.97 -4.62 -4.74; N -3.59 2.59 9.38; Ru 2.51 -4.58 -9.01; Ru 5.23 0.07 -9.02; N -4.35 -0.29 9.49; Ta -7.31 5.26 5.36; Ru 7.93 -3.06 -6.89; Ru 6.58 -5.40 -6.87; Ru 1.20 -0.64 -11.04; Ru -0.21 1.64 -11.01; Ru -1.50 -0.75 -11.05; N -2.72 5.47 9.39; Ru 5.22 -4.59 -8.98; Ru 6.56 -2.27 -9.02; Ru 2.51 1.72 -11.05; N 5.60 -3.17 9.49; Ru -0.18 -3.04 -11.10; Ru -2.89 1.57 -11.04; N -6.45 1.91 9.39; N -8.56 4.06 6.76; Ru 3.87 -0.59 -11.09; Ru 2.45 -3.00 -11.16; N -5.62 4.77 9.34; Ta -7.29 5.26 8.24; Ru 1.13 -5.40 -11.10; Ru 5.26 1.66 -11.16; Ru 5.10 -3.07 -11.09; Ru 9.29 -5.40 -6.91; Ru 7.92 -4.61 -9.02; Ru 3.78 -5.41 -11.05; Ru 6.63 -0.77 -11.09; N -8.52 4.10 9.38; Ru 6.48 -5.36 -11.04; Ru 7.89 -3.10 -11.16; Ru 9.25 -5.36 -11.10"}, "run_times": ["relaxations with the learned potential PET-MAD, which propose the guest's sites, 3 runs (96 to 187 atoms): 121 to 366 s each on 16 vCPUs (AMD EPYC, Intel Xeon).", "r²SCAN relaxation, 4 runs (96 to 97 atoms): 80 to 884 s each on 8 vCPUs (AMD EPYC, Intel Xeon).", "r²SCAN single point, with a search for lower electronic states, in the DFT code, 2 runs (96 atoms): 664 to 1,200 s each on 8 vCPUs (AMD EPYC).", "PBEsol stresses of the perfect crystal, for its lattice, in the DFT code (2 atoms): 13 s on 16 vCPUs (AMD EPYC).", "PBEsol single point, with a search for lower electronic states, in the DFT code, 2 runs (96 atoms): 517 to 578 s each on 8 vCPUs (AMD EPYC).", "RPBE stresses of the perfect crystal, for its lattice, in the DFT code (2 atoms): 13 s on 16 vCPUs (AMD EPYC).", "RPBE single point, with a search for lower electronic states, in the DFT code, 2 runs (96 atoms): 588 to 621 s each on 8 vCPUs (AMD EPYC).", "r²SCAN relaxation, 9 runs (187 atoms): 309 to 1,434 s each on 16 vCPUs (AMD EPYC, Intel Xeon).", "r²SCAN single point, with a search for lower electronic states, in the DFT code, in which at least one calculation stopped for want of memory, 2 runs (187 atoms): 127 to 2,341 s each on 16 vCPUs (AMD EPYC).", "r²SCAN single point, with a search for lower electronic states, in the DFT code, 2 runs (187 atoms): 135 to 385 s each on one H200.", "r²SCAN single point, with a search for lower electronic states, in the DFT code, 6 runs (187 atoms): 1,737 to 8,470 s each on 16 vCPUs (AMD EPYC, AMD EPYC 9755, Intel Xeon).", "r²SCAN single point, with a search for lower electronic states, in the DFT code (187 atoms): 2,683 s on 32 vCPUs (AMD EPYC).", "PBEsol single point, with a search for lower electronic states, in the DFT code, 4 runs (187 to 188 atoms): 42 to 67 s each on one H100.", "PBEsol single point, with a search for lower electronic states, in the DFT code, 2 runs (187 atoms): 44 to 80 s each on one H200.", "RPBE single point, with a search for lower electronic states, in the DFT code, 4 runs (187 to 188 atoms): 44 to 78 s each on one H100.", "RPBE single point, with a search for lower electronic states, in the DFT code, 2 runs (187 atoms): 51 to 85 s each on one H200.", "r²SCAN relaxation (187 atoms): 21 s on one H200.", "r²SCAN relaxation, 5 runs (187 to 188 atoms): 22 to 42 s each on one H100.", "r²SCAN single point, with a search for lower electronic states, in the DFT code, 3 runs (187 to 188 atoms): 321 to 374 s each on one H100."]}